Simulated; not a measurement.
{"material": "amorphous SiO₂/largely crystalline HfO₂ with an oxide layer of 75% Ca and 25% P", "family": "dipole layers between amorphous silica and largely crystalline hafnia", "design": {"dopant": "P", "codopant": "Ca", "share": 75}, "added_cations_1e14_per_cm2": {"Ca": 5.44, "P": 1.81}, "method": "Learned potentials made this structure. NEP89 quenched the two films, and PET-MAD relaxed them, and then, with every mass set to 25 u, melted the middle of the stack at 5000 K, held it at 3200 K for 4.5 ps, cooled it to 1400 K in 9 ps and then to 100 K, and relaxed it. r²SCAN at 500 eV (PAW, Γ point, dipole correction) then relaxed it for up to 12 steps, towards 0.12 eV/Å. Atoms tagged 0 stayed where the potentials put them, and those tagged 2 moved as one body. The undoped stacks' and crystalline oxides' values were calculated beforehand in the DFT code, with the same PAW files. A threshold shift is the vacuum step of a blank, which is the same stack with a layer of HfO₂, less this stack's. In trials with P alone, no chain of bonds joined the silica to the hafnia in 3 of 16 cells. The shift of such a cell is that of two separate faces with the oxide between them, and not of a bonded gate stack.", "check_against_measurements": "This method missed its check: for six elements, differences between mean shifts were 0.32 V off, where 0.25 was allowed and predicting no change gives 0.44. That supports a large change's direction, and not its size. The other quantities are unchecked. No measured shift was compared for Ca. No measured shift was compared for P.", "limits": "There is no silicon channel, gate metal or fixed charge, and the layer was put at the interface by hand. The potentials have no explicit long-range electrostatics. PET-MAD's energies favour large dipoles more than r²SCAN's do, so it probably exaggerates differences between layers. The slab's free faces can set its gap. The melt's height is fixed by an assumed volume for each oxide, which the added thickness mostly repeats.", "note": "This is one small glass. Its step scatters from glass to glass by 0.6 to 1.2 V, depending on the layer, so only the mean of many is a prediction. A state's shares are as the DFT code divides it among the atoms, and another division would give other shares.", "zero_of_the_shifts": "The blank only adds HfO₂ to HfO₂, which should shift nothing, yet its vacuum step lies 0.26 ± 0.05 V from that of the stack with no layer, for an unknown cause. So the zero of these shifts is unsure by about that much, and those from the blank were mostly more negative than the measured ones.", "threshold_shift_of_all_cells_V": {"mean": -0.69, "standard_error": 0.088, "cells": 128, "mean_from_the_stack_with_no_layer": -0.425}, "r2SCAN": {"vacuum_step_hafnia_less_silica_eV": -1.248, "slab_gap_eV": 4.161, "highest_filled_state_shares": {"Si": 0.02, "O": 0.94, "Hf": 0.03, "Ca": 0.02, "P": 0.0}, "lowest_empty_state_shares": {"Si": 0.0, "O": 0.45, "Hf": 0.55, "Ca": 0.0, "P": 0.0}, "threshold_shift_V": -0.292, "largest_force_left_eV_per_angstrom": 0.099, "dopants": {"Ca": {"effective_coordination_number": 4.81, "oxygen_bond_angstrom": 2.388, "share_of_its_oxygens_on_Si": 0.5, "share_of_its_oxygens_on_Hf": 0.45}, "P": {"effective_coordination_number": 3.98, "oxygen_bond_angstrom": 1.544, "share_of_its_oxygens_on_Si": 0.0, "share_of_its_oxygens_on_Hf": 0.62}}, "Si_O_Si_bridges": 44, "oxygens_on_one_Si": 8, "O_O_bonds": 0}, "structure_from_the_learned_potentials": {"cell_angstrom": [10.5, 10.5, 29.0], "elements": "Si O Si O O O O Si Si Si O Si Si O O O O O Si O O O Si Si O O Si O O Si Si O Si O O O O O Si O O Si O O O O O Si Si O O O O Si Si O O O O O O Si Si O O O O Si O Si O O O Hf Hf O Hf Hf O Hf Hf O O O O O O O O O Hf Hf Hf O O O O O O O Hf Hf Hf Hf O O O O Hf O O O Hf O O Hf O O O O O Hf O O O O O Hf O O O O Hf O Hf Hf Hf Hf O O O O O Hf Ca O Ca Ca Ca Ca P O O O O Ca O O O O P O O", "tags": "1111100100001101100111010101011000010011100001010010110000011100101110112221112112112111112221111212111212121111121222121121221211121111121112211111111111111111111", "positions_angstrom": [[2.617, 7.457, 11.469], [8.906, 9.64, 12.412], [0.834, 3.857, 10.662], [2.859, 0.947, 12.478], [7.206, 0.12, 9.733], [4.228, 0.771, 5.97], [3.615, 0.023, 8.324], [0.192, 6.809, 10.059], [8.544, 1.323, 6.086], [1.654, 8.799, 6.59], [7.317, 7.693, 6.067], [6.32, 3.353, 6.122], [6.583, 5.926, 9.716], [6.724, 4.271, 9.706], [10.498, 6.438, 8.511], [5.087, 6.471, 9.313], [7.008, 6.52, 11.111], [3.289, 8.769, 6.421], [4.272, 9.977, 6.939], [3.3, 8.996, 11.38], [0.862, 9.764, 11.915], [5.557, 7.44, 13.819], [1.027, 1.058, 5.801], [5.653, 3.19, 9.126], [3.034, 5.487, 7.987], [5.456, 1.903, 10.06], [7.544, 6.204, 6.709], [4.324, 9.488, 14.862], [8.376, 9.32, 7.95], [2.895, 2.556, 12.846], [8.865, 2.692, 12.243], [3.107, 3.1, 7.096], [0.102, 6.146, 6.931], [7.594, 2.522, 5.537], [7.888, 10.376, 5.67], [10.071, 2.937, 11.15], [9.104, 5.886, 6.402], [1.35, 9.315, 8.132], [2.326, 10.318, 11.444], [9.744, 10.47, 9.937], [0.309, 5.404, 10.901], [2.081, 4.222, 7.631], [1.308, 1.248, 7.406], [0.946, 4.78, 6.624], [2.177, 1.953, 5.023], [8.352, 3.908, 13.125], [8.712, 1.345, 7.73], [6.498, 1.006, 10.887], [7.343, 9.203, 6.67], [6.665, 4.953, 6.129], [4.42, 3.007, 12.999], [1.139, 9.95, 5.543], [7.635, 2.001, 11.473], [3.829, 5.517, 9.424], [8.544, 0.18, 8.854], [5.803, 9.532, 7.062], [6.145, 2.661, 7.6], [0.892, 7.412, 6.281], [7.179, 6.339, 8.288], [9.345, 1.575, 13.413], [1.358, 3.747, 9.106], [9.966, 9.424, 11.175], [2.012, 0.276, 8.518], [4.918, 3.121, 5.285], [1.541, 7.647, 10.256], [10.025, 1.533, 5.441], [1.962, 0.643, 10.076], [8.945, 0.037, 13.825], [4.245, 3.944, 9.443], [3.613, 2.255, 5.796], [3.252, 6.022, 10.881], [5.889, 0.071, 12.006], [2.01, 9.637, 22.128], [9.016, 7.965, 23.259], [0.277, 5.529, 21.65], [0.258, 6.118, 19.669], [9.013, 2.616, 21.03], [2.344, 3.08, 16.31], [9.026, 4.539, 22.156], [3.623, 5.887, 17.418], [5.114, 8.096, 19.616], [7.267, 6.72, 23.386], [3.86, 1.873, 16.996], [7.414, 1.067, 20.806], [5.514, 1.573, 22.833], [7.668, 3.74, 17.527], [7.112, 8.885, 19.915], [3.598, 6.34, 19.676], [2.967, 4.857, 15.727], [6.399, 2.822, 15.106], [3.757, 0.238, 22.666], [7.258, 0.237, 22.677], [5.514, 7.974, 23.252], [2.084, 7.272, 17.558], [3.797, 3.633, 20.626], [8.909, 10.004, 18.181], [8.1, 7.608, 17.673], [3.769, 9.16, 23.969], [9.8, 10.109, 15.137], [9.017, 1.569, 22.849], [0.218, 0.482, 18.855], [8.202, 9.265, 16.267], [3.518, 0.577, 18.698], [3.777, 5.532, 21.649], [5.263, 4.589, 17.368], [2.016, 1.573, 22.831], [7.592, 6.05, 19.652], [2.005, 7.066, 21.452], [7.073, 5.701, 17.698], [3.767, 1.081, 20.795], [9.514, 2.221, 18.992], [5.623, 1.904, 19.059], [2.097, 2.643, 21.068], [5.527, 4.546, 22.146], [9.736, 5.56, 17.275], [0.256, 0.235, 22.676], [5.507, 7.066, 21.446], [3.766, 6.718, 23.389], [1.84, 10.315, 17.699], [0.262, 9.155, 23.977], [2.109, 4.38, 18.061], [6.994, 0.27, 18.913], [7.256, 9.158, 23.977], [5.427, 6.961, 18.069], [2.026, 4.543, 22.147], [0.267, 6.714, 23.395], [7.28, 3.591, 20.669], [7.282, 5.53, 21.648], [0.318, 3.666, 20.542], [7.066, 0.788, 16.98], [2.003, 3.516, 11.792], [5.516, 9.638, 22.117], [6.037, 2.687, 17.042], [0.183, 8.939, 19.604], [0.173, 4.084, 18.391], [8.816, 7.914, 19.493], [5.528, 2.654, 21.034], [2.013, 7.969, 23.257], [4.07, 7.287, 15.855], [3.285, 9.052, 19.675], [0.187, 0.987, 20.847], [9.02, 7.062, 21.451], [9.01, 9.633, 22.131], [1.782, 7.67, 19.469], [1.731, 5.231, 13.78], [9.629, 7.898, 10.683], [6.725, 8.445, 12.169], [6.182, 4.473, 13.463], [8.83, 3.237, 15.346], [5.435, 0.91, 14.05], [9.408, 6.104, 15.824], [9.591, 7.613, 15.642], [2.158, 7.182, 12.959], [2.118, 2.751, 14.285], [6.36, 8.433, 15.955], [2.177, 8.798, 15.876], [1.885, 1.842, 19.172], [7.465, 10.214, 14.407], [10.26, 5.286, 14.868], [5.24, 9.884, 18.517], [5.104, 8.165, 15.089], [0.376, 2.92, 16.729], [7.898, 5.698, 15.674]]}, "structure_after_r2SCAN": {"cell_angstrom": [10.5, 10.5, 29.0], "elements": "Si O Si O O O O Si Si Si O Si Si O O O O O Si O O O Si Si O O Si O O Si Si O Si O O O O O Si O O Si O O O O O Si Si O O O O Si Si O O O O O O Si Si O O O O Si O Si O O O Hf Hf O Hf Hf O Hf Hf O O O O O O O O O Hf Hf Hf O O O O O O O Hf Hf Hf Hf O O O O Hf O O O Hf O O Hf O O O O O Hf O O O O O Hf O O O O Hf O Hf Hf Hf Hf O O O O O Hf Ca O Ca Ca Ca Ca P O O O O Ca O O O O P O O", "tags": "1111100100001101100111010101011000010011100001010010110000011100101110112221112112112111112221111212111212121111121222121121221211121111121112211111111111111111111", "positions_angstrom": [[2.632, 7.51, 11.444], [8.902, 9.732, 12.257], [0.724, 3.843, 10.528], [2.892, 0.953, 12.417], [7.213, 0.057, 9.733], [4.228, 0.771, 5.97], [3.615, 0.023, 8.324], [0.192, 6.815, 10.048], [8.544, 1.323, 6.086], [1.654, 8.799, 6.59], [7.317, 7.693, 6.067], [6.32, 3.353, 6.122], [6.578, 5.891, 9.7], [6.686, 4.239, 9.681], [10.498, 6.438, 8.511], [5.082, 6.455, 9.327], [7.006, 6.432, 11.115], [3.289, 8.769, 6.421], [4.272, 9.977, 6.939], [3.318, 9.021, 11.272], [0.891, 9.767, 11.87], [5.358, 7.494, 13.371], [1.027, 1.058, 5.801], [5.601, 3.177, 9.098], [3.034, 5.487, 7.987], [5.365, 1.832, 9.924], [7.544, 6.204, 6.709], [4.136, 9.529, 14.452], [8.376, 9.32, 7.95], [2.823, 2.581, 12.681], [8.744, 2.778, 11.992], [3.107, 3.1, 7.096], [0.102, 6.146, 6.931], [7.594, 2.522, 5.537], [7.888, 10.376, 5.67], [9.902, 2.962, 10.847], [9.104, 5.886, 6.402], [1.35, 9.315, 8.132], [2.354, 10.335, 11.391], [9.798, 10.486, 9.862], [0.306, 5.406, 10.878], [2.081, 4.222, 7.631], [1.308, 1.248, 7.406], [0.946, 4.78, 6.624], [2.177, 1.953, 5.023], [8.263, 4.039, 12.799], [8.712, 1.345, 7.73], [6.394, 0.968, 10.79], [7.343, 9.203, 6.67], [6.665, 4.953, 6.129], [4.306, 3.135, 12.772], [1.139, 9.95, 5.543], [7.49, 2.008, 11.358], [3.809, 5.521, 9.437], [8.544, 0.18, 8.854], [5.803, 9.532, 7.062], [6.145, 2.661, 7.6], [0.892, 7.412, 6.281], [7.179, 6.339, 8.288], [9.314, 1.722, 13.168], [1.303, 3.738, 9.019], [10.006, 9.448, 11.102], [2.012, 0.276, 8.518], [4.918, 3.121, 5.285], [1.551, 7.636, 10.227], [10.025, 1.533, 5.441], [1.952, 0.685, 10.056], [8.899, 0.204, 13.6], [4.21, 3.946, 9.469], [3.613, 2.255, 5.796], [3.247, 6.038, 10.909], [5.749, 0.042, 11.877], [1.837, 9.758, 21.632], [8.843, 8.086, 22.762], [0.104, 5.65, 21.154], [0.056, 6.26, 19.176], [8.834, 2.74, 20.549], [2.188, 3.136, 16.049], [8.852, 4.66, 21.659], [3.468, 5.994, 16.985], [4.952, 8.232, 19.14], [7.093, 6.841, 22.89], [3.781, 1.942, 16.553], [7.25, 1.197, 20.339], [5.341, 1.694, 22.336], [7.556, 3.903, 17.108], [6.932, 9.008, 19.468], [3.424, 6.458, 19.186], [2.845, 4.87, 15.372], [6.322, 2.963, 14.727], [3.584, 0.359, 22.169], [7.085, 0.358, 22.18], [5.34, 8.095, 22.755], [1.918, 7.378, 17.058], [3.621, 3.755, 20.135], [8.717, 10.119, 17.792], [7.96, 7.739, 17.218], [3.595, 9.281, 23.472], [9.721, 10.274, 14.922], [8.843, 1.69, 22.352], [0.049, 0.615, 18.346], [8.044, 9.383, 15.888], [3.33, 0.637, 18.202], [3.603, 5.653, 21.152], [5.133, 4.722, 16.959], [1.842, 1.694, 22.334], [7.433, 6.179, 19.17], [1.832, 7.187, 20.955], [6.926, 5.851, 17.228], [3.578, 1.197, 20.298], [9.32, 2.332, 18.532], [5.492, 2.045, 18.618], [1.92, 2.758, 20.559], [5.354, 4.667, 21.649], [9.566, 5.723, 16.759], [0.082, 0.356, 22.179], [5.334, 7.186, 20.95], [3.593, 6.839, 22.893], [1.662, 10.436, 17.197], [0.089, 9.276, 23.48], [1.898, 4.524, 17.675], [6.812, 0.399, 18.473], [7.082, 9.279, 23.481], [5.28, 7.108, 17.61], [1.852, 4.664, 21.651], [0.094, 6.835, 22.899], [7.106, 3.718, 20.193], [7.108, 5.651, 21.152], [0.137, 3.794, 20.058], [6.895, 0.911, 16.551], [1.871, 3.448, 11.62], [5.342, 9.759, 21.62], [5.91, 2.841, 16.634], [0.037, 9.071, 19.114], [-0.052, 4.249, 17.936], [8.66, 8.069, 19.043], [5.351, 2.784, 20.559], [1.839, 8.09, 22.761], [3.94, 7.314, 15.413], [3.105, 9.163, 19.184], [0.063, 1.108, 20.346], [8.846, 7.183, 20.954], [8.837, 9.754, 21.635], [1.606, 7.784, 18.96], [1.648, 5.236, 13.453], [9.638, 7.915, 10.654], [6.77, 8.497, 11.953], [6.118, 4.692, 13.101], [8.686, 3.384, 15.002], [5.304, 1.002, 13.865], [9.236, 6.249, 15.308], [9.382, 7.761, 15.119], [2.13, 7.32, 12.938], [1.977, 2.752, 14.062], [6.216, 8.516, 15.463], [1.942, 8.775, 15.236], [1.733, 1.985, 18.63], [7.394, 10.393, 14.099], [10.121, 5.454, 14.375], [5.075, 10.011, 18.047], [4.934, 8.222, 14.65], [0.182, 3.05, 16.328], [7.731, 5.826, 15.166]]}, "run_times": ["melt and quench of 2 cells with the learned potential PET-MAD, 64 runs (163 atoms): 2,156 to 5,299 s each on 4 vCPUs (AMD EPYC, Intel Xeon).", "r²SCAN relaxation, 128 runs (163 atoms): 114 to 1,486 s each on 16 vCPUs (AMD EPYC, Intel Xeon).", "HSE06 single point, 4 runs (163 atoms): 415 to 686 s each on 16 vCPUs (AMD EPYC, Intel Xeon)."]}